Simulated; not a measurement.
{"formula": "LiErIn2Cl6", "space_group": "P2_1/c", "property": "relaxed structure and formation energy", "method": {"name": "r²SCAN+rVV10", "program": "our DFT code"}, "notes": ["A learned potential took the relaxation's first steps, and DFT finished it. No distortion of lower symmetry was looked for, except any that an order of spins or orbitals brings, so the crystal may be unstable against one.", "The hull is built from a list of measured and predicted phases of these elements, in the same method. Most of those were relaxed by a learned potential and then loosely by DFT, which in a few left the potential's cell as it was.", "A label such as Cl1 counts that element's sites, in the structure's order.", "The formation energy is relative to bcc Li, hcp Er (taken without spin, though weak 5d moments would lower that metal by about 20 meV per atom in r²SCAN with 4f frozen), fcc In and Cl₂ molecules.", "Our list of phases has no other structure of this formula, so none was compared.", "Er is calculated as trivalent, with its 4f electrons held in the core, so their moment and levels are left out. Its PAW file is pslibrary's, regenerated with an added f projector that was set by agreement with VASP.", "Holding 4f in the core leaves false steps in formation energy from one lanthanide to the next. The energy above the hull mostly cancels these steps. A frozen 4f shell overstates the lanthanides' contraction. In our r²SCAN tests against measured cells, insulators' volumes were typically 2% too large with Pr or Nd and 1 to 2% too small with Dy to Tm, against 0.5% too large with Y, La or Lu.", "The gap in r²SCAN+rVV10 is usually too narrow, but the 4f levels that are left out, above all Pr's and Tb's, can really lie inside a wide gap, and make the real one narrower still."], "structure": {"cell": {"a": 7.064, "b": 7.146, "c": 12.387, "beta": 124.63}, "sites": [["Li", "2a", 0, 0, 0], ["Er", "2d", 0.5, 0, 0.5], ["In", "4e", 0.2433, 0.0444, 0.7477], ["Cl", "4e", 0.1751, 0.2076, 0.4737], ["Cl", "4e", 0.2664, 0.7031, 0.4737], ["Cl", "4e", 0.3042, 0.0055, 0.2481]], "relaxed_in": "r²SCAN+rVV10", "before_relaxation": {"source": "a calculated one from the Alexandria database", "space_group": "P2_1/c", "cell": {"a": 7.22, "b": 7.374, "c": 12.543, "beta": 124.95}, "sites": [["Li", "2a", 0, 0, 0], ["Er", "2d", 0.5, 0, 0.5], ["In", "4e", 0.2364, 0.056, 0.7471], ["Cl", "4e", 0.1762, 0.2081, 0.467], ["Cl", "4e", 0.2589, 0.7118, 0.4666], ["Cl", "4e", 0.3158, 0.0119, 0.2491]]}}, "values": {"formation_energy_eV_per_atom": -1.912, "energy_above_hull_meV_per_atom": 12, "band_gap_eV": 3.7, "gap_is_direct": false, "least_direct_gap_eV": 3.77, "density_g_per_cm3": 3.98, "volume_Å3_per_atom": 25.73, "magnetic_order_without_4f_moments": "none", "dimensions_of_bonding": 3, "is_polar": false, "nearest_neighbours_Å": {"Li–Cl": 2.54, "Er–Cl": 2.59, "In–Cl": 3.19}, "neighbours": {"Li": "6 Cl (4 at 2.54 and 2 at 2.56 Å) [LiCl₆ octahedron]", "Er": "6 Cl (4 at 2.59 and 2 at 2.60 Å) [ErCl₆ octahedron]", "In": "8 Cl at 3.19 to 3.57 Å [2 more Cl at 3.91 to 3.95 Å]", "Cl1": "1 Li at 2.54 Å, 1 Er at 2.59 Å and 3 In (1 at 3.21, 1 at 3.35 and 1 at 3.57 Å)", "Cl2": "1 Li at 2.54 Å, 1 Er at 2.59 Å and 3 In (1 at 3.24, 1 at 3.41 and 1 at 3.54 Å)", "Cl3": "1 Li at 2.56 Å, 1 Er at 2.60 Å and 2 In at 3.19 and 3.24 Å"}, "lowest_mixture_of_other_formulas": [{"formula": "ErIn2Cl5", "space_group": "Pnma", "share_of_atoms": 0.8, "formation_energy_eV_per_atom": -1.874, "structure_is_by_analogy": true}, {"formula": "LiCl", "space_group": "Fm-3m", "share_of_atoms": 0.2, "formation_energy_eV_per_atom": -2.126, "structure_is_from": "the Materials Project"}], "energy_above_that_mixture_meV_per_atom": 12}, "notes_on_the_results": {"notes": ["Through its 6 Cl, Li shares faces with 2 In, edges with 4 In, and corners with 6 Er and 2 In. Through its 6 Cl, Er shares faces with 2 In, edges with 4 In, and corners with 6 Li and 2 In. Through its 8 Cl, In shares faces with 1 Li and 1 Er, edges with 2 Li, 2 Er and 4 In, and corners with 1 Li, 1 Er and 6 In.", "No moments survive from a start with parallel spins.", "The band gap is indirect, from Γ to the zone-boundary point k = (0.5, 0.5, −0.5). The least direct gap lies at the zone-boundary point k = (0.5, 0.5, −0.5). Here k is in the reciprocal axes of the conventional cell."], "on_the_method": {"known_error": "On compounds with a large volume per atom in our tests, it missed measured formation enthalpies by 0.06 eV per atom and volumes by 1.7% on average. Its competing phases and elements may have used any of our builds. Put on one zero, their energies agreed within 0.13 meV per atom in nine of ten, but about one magnetic run in fifty ended in another state."}}, "run_times": {"relaxation_and_ground_state": ["The learned potential PET-OMat, first guess at the structure, which DFT may not use (20 atoms): 7 s on 4 vCPUs (Intel Xeon).", "Our DFT code, r²SCAN+rVV10 single point (20 atoms, 24 k-points, spin-polarised): 6 s on 16 vCPUs (AMD EPYC).", "Our DFT code, r²SCAN+rVV10 relaxation, 2 runs (20 atoms): 14 s (24 k-points, 8 steps) and 21 s (72 k-points, 2 steps) on 16 vCPUs (Intel Xeon).", "Our DFT code, r²SCAN+rVV10 single point with band energies, 2 runs (20 atoms, 24 k-points): 7 s (bands at 21 k-points) and 11 s (bands at 53 k-points) on 16 vCPUs (Intel Xeon).", "Together these used 16 vCPU-minutes."]}}